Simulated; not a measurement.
{"formula": "Ba2MnZrSe5", "space_group": "Cmc2_1", "property": "orbital make-up of the electronic states", "method": {"name": "r²SCAN+rVV10, with Löwdin's projections of the states", "program": "our DFT code", "known_error": "In our tests on 61 crystals, our DFT code and VASP agreed within 0.05 eV on a centre and 1 point on a share nine times in ten, but another choice of orbitals often changes a share by 10 to 60% of itself, and typically moves a centre by 0.1 eV, or by 0.3 for an early metal's d and 0.7 for a metal's p."}, "notes": ["Our DFT code projects the states on free atoms' orbitals, made orthogonal by Löwdin's method, and our own script averages over energy, so counts and shares are approximate.", "A shell's centre is the mean energy of the middle 80% of its filled states, over all its element's atoms, and its marks are the means around their 10% and 90% points. Its count includes its share of the bonds, so a formally empty shell has one too.", "Energies are from the valence-band top, and states are counted down to −12 eV, or −17 for Ba 5p, Zr 4d and Se 4p. A shell may have gaps between its marks, so its centre is a mean and needn't be a level. Weight in a distant band can pull a mark far out, and the centre too.", "The shares of the highest filled and the lowest empty state are means over any states that are degenerate with them. Those within 0.3 eV can differ, since a flatter band nearby can outweigh that state.", "The rest of the states lies in shells that aren't named, such as most elements' outer s, or in no orbital, as between the atoms. Most metals' empty p shells aren't projected on, so their neighbours' counts and shares take in part of that weight.", "The empty d shell of Ba is projected on for the shares, and not for the counts.", "The d shell of Ba is wide enough to take in part of the neighbours' states, so its weight in the filled states can be too high.", "These states are calculated without spin–orbit coupling, which would split Ba 5p and Se 4p.", "The remaining notes are on the crystal's structure and ground state.", "Without a U, the gap in r²SCAN+rVV10 of a compound with moments on an open d shell can be several times too narrow.", "r²SCAN+rVV10 can choose the wrong magnetic order, or give one to a crystal that really has none."], "structure": {"cell": {"a": 4.17, "b": 18.48, "c": 13.121}, "sites": [["Ba", "4a", 0, 0.1116, 0], ["Ba", "4a", 0, 0.127, 0.374], ["Mn", "4a", 0, 0.4389, 0.2429], ["Zr", "4a", 0, 0.2073, 0.6682], ["Se", "4a", 0, 0.0603, 0.6372], ["Se", "4a", 0, 0.2873, 0.0334], ["Se", "4a", 0, 0.3059, 0.3102], ["Se", "4a", 0, 0.3483, 0.6835], ["Se", "4a", 0, 0.5007, 0.4077]], "relaxed_in": "r²SCAN+rVV10", "starting_structure": "a calculated one from the Alexandria database"}, "values": {"filled_shells": {"Ba 5p": {"electrons_per_atom": 6.0, "centre_eV": -12.44, "lower_mark_eV": -13.2, "upper_mark_eV": -11.4}, "Mn 3d": {"electrons_per_atom": 5.3, "centre_eV": -2.39, "lower_mark_eV": -3.5, "upper_mark_eV": -0.5}, "Zr 4d": {"electrons_per_atom": 2.6, "centre_eV": null, "lower_mark_eV": null, "upper_mark_eV": -1.4}, "Se 4p": {"electrons_per_atom": 5.0, "centre_eV": -2.09, "lower_mark_eV": -3.7, "upper_mark_eV": -0.6}}, "shares_within_0.3_eV_of_the_valence_band_top_percent": {"Se 4p": 68, "Mn 3d": 21, "Ba 5d": 4, "Zr 4d": 3, "the rest": 4}, "shares_within_0.3_eV_of_the_conduction_band_bottom_percent": {"Zr 4d": 70, "Se 4p": 10, "Ba 5d": 9, "Mn 3d": 2, "the rest": 9}, "shares_of_the_highest_filled_state_percent": {"Se 4p": 72, "Mn 3d": 20, "Ba 5d": 3, "Zr 4d": 2, "the rest": 3}, "shares_of_the_lowest_empty_state_percent": {"Zr 4d": 67, "Ba 5d": 15, "Se 4p": 7, "Mn 3d": 2, "the rest": 10}}, "ground_state": {"method": "r²SCAN+rVV10", "program": "our DFT code", "energy_above_hull_meV_per_atom": 27, "magnetic_order": "antiferromagnetic"}, "notes_on_the_results": {"notes": ["Part of Zr 4d lies far down, among the s bands, which pull its lower mark down to −8.6 eV, and can pull its centre too, which comes out at −2.96 eV, so neither is given as a value.", "The highest energy at which Ba 5p holds most of the states is −12.13 eV, with no empty range between that and the next filled states."]}, "run_times": {"this_property": ["Our DFT code, r²SCAN+rVV10 single point with density of states, 2 runs (36 atoms, 48 k-points, 210-point k-mesh for the density of states, spin-polarised): 12 to 13 min each on 16 vCPUs (AMD EPYC).", "Of these, the runs added for the analysis of the shells (methods run: r²SCAN+rVV10) used 3.1 vCPU-hours.", "Of these, the runs added for the analysis of the band edges (methods run: r²SCAN+rVV10) used 3.4 vCPU-hours.", "A calculation may also rest on runs that weren't added for it."]}}